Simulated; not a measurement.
{"material": "amorphous La₀.₆Al₀.₄O₀.₉₁N₀.₃₉ on 4H-SiC", "family": "amorphous insulators on GaN and silicon carbide", "design": {"channel": "4H-SiC", "host": "La", "guest": "Al", "share": 0.4, "nitrogen": 0.3}, "what": "one cell of amorphous La₀.₆Al₀.₄O₀.₉₁N₀.₃₉", "formula": "Al18La27N17O42", "method": "Quenched from the melt with the learned potential PET-MAD, which also gave the vibrations, and relaxed with its cell in r²SCAN (our DFT code). The gap with vibrations is from one snapshot, so its difference from the gap at rest is noisy. A gap is at Γ. It passes over one filled level for every 20 anions, and up to as many empty ones that are spread over fewer than ten atoms. The optical permittivity is from r²SCAN in VASP.", "check_against_measurements": {"summary": "Barriers for holes were compared with 18 photoemission values from three groups, mostly of simple oxides on GaN. A change of insulator within one group's values was 0.63 eV off, against 1.03 eV for predicting no change, but among the metal oxides alone it was hardly better than predicting no change. Barriers for electrons failed the same check (1.6 eV off, no better than no change), and oxynitrides, the interface's own dipole and the other properties are unchecked.", "properties": {"barrier for holes": {"bar": "missed, with an error in a change of 0.63 eV, where 0.5 was allowed and predicting no change gives 1.03", "least_change_taken_as_resolved": "0.65 eV"}}, "failed": {"barrier for electrons": "an error in a change of 1.63 eV, against a bar of 0.50 and 1.60 for predicting no change"}}, "known_limit": "Against 12 measured cases on GaN and SiC, ten of this method's conduction edges were within about 0.8 eV, as often high as low. MgO's was about 3 eV too low, and that of an oxide of Al and Ti 1.5 eV too high. So a change in the barrier for electrons between insulators was no better than predicting none.", "caveats": ["By our own rule, a cell is partly crystallised if its cations' strongest Bragg peak is over half a perfect crystal's. Glassy ones have 0.15 to 0.4 of it, and some lie between.", "The hybrid's gaps of these glasses can miss those of real films by about 2 eV either way. Silica's is 9.9 eV against a measured 8.9 (Afanas'ev and Stesmans, 2000), and MgO's barriers on GaN are 2.3 eV for holes and 0.1 for electrons, against a measured 1.2 and 2.8 (Supardan and colleagues, 2019)."], "quench_ps": 13.8, "partly_crystallised": false, "density_g_cm3": 5.142, "optical_permittivity_zz": 4.348, "gap_ev": {"r2scan": 2.608, "hse06": 3.39, "dielectric_dependent_pbe0": 3.967, "dielectric_dependent_pbe0_with_vibrations": 3.809}, "cations": {"Al": {"anions_around": 4.0, "median_bond_angstrom": 1.824}, "La": {"anions_around": 6.37, "median_bond_angstrom": 2.504}}, "largest_force_left_ev_angstrom": 0.025, "structure_from_learned_potential": {"lattice_angstrom": [[11.833, 0.0, 0.0], [0.0, 11.833, 0.0], [0.0, 0.0, 11.833]], "sites_fractional": [["N", 0.1105, 0.0383, 0.408], ["O", 0.0022, 0.4176, 0.1182], ["Al", 0.7277, 0.6239, 0.2641], ["O", 0.9383, 0.5033, 0.6665], ["Al", 0.9512, 0.8638, 0.5806], ["La", 0.5297, 0.5893, 0.436], ["O", 0.331, 0.2931, 0.7511], ["O", 0.7234, 0.5617, 0.3985], ["La", 0.8204, 0.4333, 0.5201], ["O", 0.0063, 0.2214, 0.2641], ["O", 0.1198, 0.598, 0.4642], ["La", 0.4876, 0.6379, 0.7568], ["La", 0.8261, 0.4635, 0.0101], ["La", 0.865, 0.0252, 0.059], ["O", 0.3497, 0.2044, 0.2814], ["La", 0.2944, 0.7719, 0.2539], ["Al", 0.0126, 0.4097, 0.7631], ["N", 0.0351, 0.1505, 0.037], ["La", 0.6495, 0.9075, 0.2364], ["O", 0.1038, 0.868, 0.5798], ["La", 0.8189, 0.2139, 0.8109], ["La", 0.3211, 0.0568, 0.4129], ["Al", 0.7701, 0.9787, 0.6974], ["Al", 0.9244, 0.8325, 0.2878], ["O", 0.6165, 0.7339, 0.8759], ["La", 0.0911, 0.6313, 0.6521], ["O", 0.4634, 0.9012, 0.7684], ["O", 0.6684, 0.5616, 0.6371], ["La", 0.3347, 0.8609, 0.927], ["O", 0.9419, 0.7678, 0.6949], ["O", 0.7268, 0.8323, 0.0586], ["La", 0.5393, 0.2345, 0.3691], ["O", 0.862, 0.6486, 0.9596], ["Al", 0.0889, 0.8001, 0.1053], ["O", 0.9625, 0.8382, 0.0355], ["N", 0.8916, 0.003, 0.6072], ["La", 0.1171, 0.0483, 0.2069], ["Al", 0.6446, 0.2074, 0.6082], ["O", 0.1733, 0.8923, 0.0258], ["O", 0.9248, 0.3608, 0.8711], ["O", 0.112, 0.5125, 0.8089], ["Al", 0.421, 0.3717, 0.6487], ["Al", 0.5605, 0.9397, 0.6523], ["N", 0.0845, 0.833, 0.258], ["Al", 0.2219, 0.3125, 0.6405], ["O", 0.5301, 0.0447, 0.3014], ["N", 0.5599, 0.2834, 0.1363], ["Al", 0.6549, 0.4406, 0.7322], ["N", 0.3005, 0.3793, 0.0203], ["O", 0.9345, 0.4348, 0.3593], ["N", 0.0911, 0.284, 0.7188], ["N", 0.6396, 0.0724, 0.6894], ["La", 0.3823, 0.1041, 0.7243], ["La", 0.6215, 0.9322, 0.9137], ["La", 0.0794, 0.1057, 0.6077], ["O", 0.5987, 0.715, 0.2766], ["N", 0.6803, 0.5316, 0.1447], ["La", 0.3039, 0.8333, 0.6162], ["La", 0.0616, 0.8949, 0.8353], ["La", 0.1748, 0.2128, 0.9043], ["N", 0.1948, 0.0306, 0.7835], ["O", 0.9751, 0.2528, 0.4912], ["N", 0.8522, 0.9671, 0.2514], ["La", 0.4697, 0.3236, 0.926], ["Al", 0.2339, 0.503, 0.4444], ["N", 0.2963, 0.4332, 0.5698], ["O", 0.7059, 0.1971, 0.4675], ["O", 0.7114, 0.5023, 0.8548], ["O", 0.388, 0.6584, 0.94], ["O", 0.2609, 0.1793, 0.5696], ["La", 0.4367, 0.0803, 0.1276], ["N", 0.4813, 0.8737, 0.0659], ["Al", 0.8473, 0.7457, 0.0685], ["Al", 0.9734, 0.2689, 0.1238], ["O", 0.1557, 0.6663, 0.1141], ["Al", 0.5937, 0.4203, 0.198], ["N", 0.7289, 0.3189, 0.6731], ["Al", 0.6795, 0.2148, 0.0689], ["O", 0.8234, 0.2431, 0.1023], ["O", 0.4456, 0.9718, 0.5596], ["O", 0.202, 0.7617, 0.7869], ["La", 0.5563, 0.6808, 0.0537], ["O", 0.2602, 0.8459, 0.423], ["O", 0.2979, 0.9756, 0.2277], ["La", 0.874, 0.1002, 0.4102], ["O", 0.316, 0.5785, 0.3378], ["O", 0.3964, 0.1294, 0.9295], ["O", 0.6719, 0.2511, 0.925], ["N", 0.5023, 0.4419, 0.7565], ["La", 0.323, 0.3858, 0.2226], ["O", 0.9512, 0.8259, 0.4368], ["N", 0.8609, 0.7011, 0.2214], ["Al", 0.0314, 0.3217, 0.3725], ["O", 0.8167, 0.9899, 0.8459], ["O", 0.6834, 0.8535, 0.676], ["Al", 0.1076, 0.8821, 0.4185], ["O", 0.4254, 0.6921, 0.5821], ["O", 0.6624, 0.0641, 0.0764], ["N", 0.509, 0.4252, 0.3242], ["La", 0.2185, 0.5475, 0.9619], ["O", 0.1624, 0.3969, 0.3546], ["La", 0.7812, 0.6706, 0.7726], ["La", 0.03, 0.5676, 0.2683], ["O", 0.5022, 0.2598, 0.5805]]}, "structure_after_r2scan": {"lattice_angstrom": [[12.001, 0.196, 0.095], [0.196, 11.715, 0.001], [0.095, 0.001, 11.824]], "sites_fractional": [["N", 0.1105, 0.0336, 0.4078], ["O", 0.9897, 0.4129, 0.1193], ["Al", 0.735, 0.6245, 0.2658], ["O", 0.9311, 0.509, 0.673], ["Al", 0.9534, 0.8664, 0.5836], ["La", 0.5464, 0.5955, 0.4451], ["O", 0.3265, 0.2936, 0.7512], ["O", 0.7338, 0.5644, 0.4018], ["La", 0.8236, 0.4321, 0.5226], ["O", 0.002, 0.2175, 0.267], ["O", 0.1145, 0.5935, 0.4677], ["La", 0.4944, 0.6479, 0.7628], ["La", 0.8215, 0.4599, 0.0081], ["La", 0.861, 0.0249, 0.0559], ["O", 0.3481, 0.2081, 0.2839], ["La", 0.2943, 0.7651, 0.2469], ["Al", 0.0086, 0.4124, 0.762], ["N", 0.0275, 0.1486, 0.0376], ["La", 0.6537, 0.9109, 0.2377], ["O", 0.1045, 0.8636, 0.5809], ["La", 0.8178, 0.2114, 0.8057], ["La", 0.3172, 0.0533, 0.4075], ["Al", 0.7663, 0.9783, 0.6933], ["Al", 0.927, 0.8304, 0.2897], ["O", 0.6224, 0.7499, 0.8712], ["La", 0.0908, 0.6304, 0.6523], ["O", 0.4634, 0.8938, 0.7595], ["O", 0.6634, 0.5622, 0.6367], ["La", 0.3462, 0.8708, 0.9338], ["O", 0.9437, 0.7712, 0.6993], ["O", 0.7328, 0.8403, 0.0584], ["La", 0.5307, 0.2382, 0.3771], ["O", 0.8537, 0.6477, 0.9597], ["Al", 0.0892, 0.7892, 0.104], ["O", 0.9665, 0.8347, 0.0343], ["N", 0.8908, 0.0084, 0.6093], ["La", 0.1094, 0.0406, 0.2055], ["Al", 0.6403, 0.2074, 0.6091], ["O", 0.1782, 0.8748, 0.0251], ["O", 0.9331, 0.3492, 0.8723], ["O", 0.1078, 0.5084, 0.8133], ["Al", 0.4151, 0.3774, 0.6526], ["Al", 0.5606, 0.9369, 0.6459], ["N", 0.0855, 0.8239, 0.2574], ["Al", 0.222, 0.3116, 0.6371], ["O", 0.5267, 0.0466, 0.3022], ["N", 0.5518, 0.2939, 0.1357], ["Al", 0.6488, 0.4423, 0.7335], ["N", 0.2967, 0.3748, 0.0148], ["O", 0.937, 0.4345, 0.3626], ["N", 0.0896, 0.2883, 0.7099], ["N", 0.6329, 0.0709, 0.6889], ["La", 0.3809, 0.1021, 0.7225], ["La", 0.6151, 0.9543, 0.9121], ["La", 0.0788, 0.1069, 0.6053], ["O", 0.6094, 0.7208, 0.2821], ["N", 0.6849, 0.5312, 0.1501], ["La", 0.3065, 0.8319, 0.6145], ["La", 0.0755, 0.8911, 0.838], ["La", 0.1496, 0.2351, 0.9045], ["N", 0.1963, 0.0313, 0.7883], ["O", 0.9705, 0.2512, 0.4928], ["N", 0.8583, 0.9686, 0.2504], ["La", 0.47, 0.3169, 0.9226], ["Al", 0.2284, 0.4973, 0.4416], ["N", 0.2927, 0.4337, 0.5692], ["O", 0.7001, 0.1954, 0.4675], ["O", 0.7014, 0.5074, 0.8552], ["O", 0.4007, 0.665, 0.9502], ["O", 0.26, 0.1759, 0.5672], ["La", 0.4369, 0.0847, 0.1319], ["N", 0.4867, 0.8789, 0.0721], ["Al", 0.8508, 0.7474, 0.068], ["Al", 0.9631, 0.2654, 0.1297], ["O", 0.1515, 0.6509, 0.1061], ["Al", 0.5945, 0.4253, 0.2038], ["N", 0.724, 0.3175, 0.6736], ["Al", 0.676, 0.2213, 0.0744], ["O", 0.8155, 0.2443, 0.114], ["O", 0.4462, 0.9718, 0.555], ["O", 0.2149, 0.7506, 0.7838], ["La", 0.5745, 0.6901, 0.0507], ["O", 0.2606, 0.8369, 0.4193], ["O", 0.2937, 0.9764, 0.2205], ["La", 0.8711, 0.1001, 0.4105], ["O", 0.2953, 0.5718, 0.324], ["O", 0.4384, 0.1054, 0.9213], ["O", 0.6782, 0.2571, 0.9296], ["N", 0.4964, 0.4451, 0.7597], ["La", 0.3257, 0.3887, 0.2175], ["O", 0.954, 0.828, 0.4389], ["N", 0.8642, 0.7016, 0.2208], ["Al", 0.0311, 0.3171, 0.3741], ["O", 0.806, 0.9928, 0.8434], ["O", 0.6875, 0.8529, 0.66], ["Al", 0.1092, 0.875, 0.4185], ["O", 0.4321, 0.6912, 0.5848], ["O", 0.661, 0.0706, 0.0814], ["N", 0.5112, 0.4329, 0.3319], ["La", 0.2318, 0.5557, 0.947], ["O", 0.1605, 0.3878, 0.3558], ["La", 0.7832, 0.673, 0.7703], ["La", 0.0328, 0.5613, 0.2642], ["O", 0.4995, 0.2632, 0.5854]]}, "run_times": ["r²SCAN and HSE06 on the channel's crystal in our DFT code (8 atoms): 8 s on 16 vCPUs (Intel Xeon).", "melt, quench and vibrations of the glass with PET-MAD, 6 runs (104 atoms): 1,958 to 2,063 s each on 4 vCPUs (AMD EPYC).", "r²SCAN relaxation of the glass in our DFT code, 6 runs (104 atoms): 198 to 858 s each on 16 vCPUs (AMD EPYC, Intel Xeon).", "levels of the glass in our DFT code, once with HSE06 and twice with dielectric-dependent PBE0, 6 runs (104 atoms): 335 to 653 s each on 16 vCPUs (AMD EPYC, Intel Xeon).", "melt and quench of the insulator on the channel with PET-MAD, 10 runs (282 atoms): 725 to 1,823 s each on 16 vCPUs (AMD EPYC, Intel Xeon).", "r²SCAN relaxation of the stack in our DFT code, 10 runs (378 atoms): 339 to 571 s each on 16 vCPUs (AMD EPYC, Intel Xeon)."]}